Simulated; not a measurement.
{"formula": "BiCuOSe", "space_group": "P4/nmm", "property": "the elastic constants, and the bulk, shear and Young's moduli", "method": {"name": "small strains, starting from the crystal as relaxed in PBE+D3", "program": "our DFT code", "run_in": "PBE+D3", "as_run": ["Our DFT code strained the relaxed crystal, in PBE+D3."], "in_general": "The cell is strained slightly along each independent direction, its atoms are relaxed, and the elastic constants are read from the stresses, in the ground state's own method and magnetic order. The moduli are Hill's means for a dense polycrystal at 0 K. They say how a perfect crystal gives at first, and nothing of when it yields or breaks. Our DFT code, VASP or ABINIT gives the forces and stresses, and our own scripts fit the constants to them. Outside our DFT code they also relax the atoms, and they correct VASP's stress for its cutoff."}, "notes": ["Our DFT code strained the relaxed crystal, in PBE+D3."], "structure": {"origin_choice": 2, "cell": {"a": 3.912, "c": 8.892}, "sites": [["Bi", "2c", 0.25, 0.25, 0.3571], ["Cu", "2a", 0.75, 0.25, 0], ["O", "2b", 0.75, 0.25, 0.5], ["Se", "2c", 0.25, 0.25, 0.8255]], "relaxed_in": "PBE+D3", "starting_structure": "a calculated one from the Materials Project"}, "values": {"bulk_modulus_in_GPa": 87, "shear_modulus_in_GPa": 36, "Young's_modulus_in_GPa": 96}, "notes_on_the_results": {"notes": ["Elastic constants in GPa (atoms relaxed under strains of about 1%, x along a and y in the plane of a and b): C₁₁ = 152, C₁₂ = 68.9, C₁₃ = 64.4, C₃₃ = 100, C₄₄ = 35.6, C₆₆ = 45.8.", "A polycrystal, by Hill's mean: bulk modulus 86.7 GPa, shear modulus 36.3 GPa, Young's modulus 95.6 GPa, Poisson's ratio 0.32."]}, "run_times": {"this_calculation": ["Our DFT code, PBE+D3 relaxation in a fixed cell for the elastic constants, 2 runs (8 atoms, 384 k-points, 5 steps): 11 to 50 s each on 16 vCPUs (AMD EPYC).", "Our DFT code, PBE+D3 relaxation in a fixed cell for the elastic constants, 3 runs (8 atoms, 384 k-points): from 10 s (1 step) to 24 s (3 steps) on 4 vCPUs (AMD EPYC), summing to 58 s.", "Together these used 20 vCPU-minutes."]}}